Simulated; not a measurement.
{"formula": "C24H36N10Ni", "space_group": "P-1", "property": "electric field gradients and quadrupole couplings", "method": {"name": "r²SCAN+rVV10", "program": "our DFT code", "known_error": "In our tests on 74 crystals, 83 quadrupole couplings of various elements lay typically 10% from the measured ones, and within 25% four times in five, though small ones can be far off."}, "notes": ["The gradients are for atoms at rest. Vzz is the tensor's principal value of largest size. A coupling is the size of eQVzz/h, for the isotope's tabulated quadrupole moment Q (Stone, IAEA, INDC(NDS)-0833, 2021). A site's number counts its element's sites in the structure's order.", "The gradient at Ni is less sure than the known error says. In our repeats of gradients over 0.3 × 10²¹ V/m² that passed our other checks, our DFT code's and VASP's sizes differed by over a quarter at 17 of 48 sites of Ni and 12 of 44 of Ir, against 4% of all others.", "Our tests had no ²H, and no ¹⁴N in a molecule. Where water or a CH₃, NH₃ or NH₄ group turns, a measured coupling is an average, and can be far smaller.", "The remaining notes are on the crystal's structure and ground state.", "In a crystal of molecules, the gap in r²SCAN+rVV10 was typically 35 to 45% narrower than by G₀W₀ in our tests."], "caution": "Some of these results are doubtful; see the notes after them.", "values": {"sites": {"Ni": {"Vzz_1e21_V_per_m2": -13.5, "asymmetry": 0.33, "isotope": "61Ni", "quadrupole_coupling_size_MHz": 52.9, "highest_NQR_line_MHz": 26.9}, "C1": {"Vzz_1e21_V_per_m2": 2.86, "asymmetry": 0.26}, "C2": {"Vzz_1e21_V_per_m2": 2.32, "asymmetry": 0.19}, "C3": {"Vzz_1e21_V_per_m2": 3.03, "asymmetry": 0.27}, "C4": {"Vzz_1e21_V_per_m2": -2.78, "asymmetry": 0.69}, "C5": {"Vzz_1e21_V_per_m2": 2.31, "asymmetry": 0.51}, "C6": {"Vzz_1e21_V_per_m2": 2.15, "asymmetry": 0.3}, "C7": {"Vzz_1e21_V_per_m2": 2.86, "asymmetry": 0.09}, "C8": {"Vzz_1e21_V_per_m2": 3.21, "asymmetry": 0.27}, "C9": {"Vzz_1e21_V_per_m2": 2.86, "asymmetry": 0.09}, "C10": {"Vzz_1e21_V_per_m2": 2.21, "asymmetry": 0.26}, "C11": {"Vzz_1e21_V_per_m2": 2.96, "asymmetry": 0.17}, "C12": {"Vzz_1e21_V_per_m2": 2.16, "asymmetry": 0.52}, "N1": {"Vzz_1e21_V_per_m2": -7.33, "asymmetry": 0.9, "Vzz_axis": "at 80° to its shortest bond (to C)", "isotope": "14N", "quadrupole_coupling_size_MHz": 3.62, "highest_NQR_line_MHz": 3.53}, "N2": {"Vzz_1e21_V_per_m2": -9.9, "asymmetry": 0.02, "Vzz_axis": "at 84° to its shortest bond (to C)", "isotope": "14N", "quadrupole_coupling_size_MHz": 4.9, "highest_NQR_line_MHz": 3.7}, "N3": {"Vzz_1e21_V_per_m2": 4.94, "asymmetry": 0.63, "Vzz_axis": "at 35° to the line to its nearest atom, an H", "isotope": "14N", "quadrupole_coupling_size_MHz": 2.44, "highest_NQR_line_MHz": 2.22}, "N4": {"Vzz_1e21_V_per_m2": -6.87, "asymmetry": 0.92, "Vzz_axis": "at 59° to its shortest bond (to C)", "isotope": "14N", "quadrupole_coupling_size_MHz": 3.4, "highest_NQR_line_MHz": 3.33}, "N5": {"Vzz_1e21_V_per_m2": -10.1, "asymmetry": 0.03, "Vzz_axis": "at 86° to its shortest bond (to C)", "isotope": "14N", "quadrupole_coupling_size_MHz": 5.01, "highest_NQR_line_MHz": 3.79}, "H1": {"Vzz_1e21_V_per_m2": 2.7, "asymmetry": 0.07, "isotope": "2H", "quadrupole_coupling_size_MHz": 0.187, "highest_NQR_line_MHz": 0.143}, "H2": {"Vzz_1e21_V_per_m2": 2.89, "asymmetry": 0.06, "isotope": "2H", "quadrupole_coupling_size_MHz": 0.2, "highest_NQR_line_MHz": 0.153}, "H3": {"Vzz_1e21_V_per_m2": 2.69, "asymmetry": 0.07, "isotope": "2H", "quadrupole_coupling_size_MHz": 0.186, "highest_NQR_line_MHz": 0.143}, "H4": {"Vzz_1e21_V_per_m2": 2.81, "asymmetry": 0.07, "isotope": "2H", "quadrupole_coupling_size_MHz": 0.194, "highest_NQR_line_MHz": 0.149}, "H5": {"Vzz_1e21_V_per_m2": 2.68, "asymmetry": 0.08, "isotope": "2H", "quadrupole_coupling_size_MHz": 0.185, "highest_NQR_line_MHz": 0.143}, "H6": {"Vzz_1e21_V_per_m2": 2.79, "asymmetry": 0.06, "isotope": "2H", "quadrupole_coupling_size_MHz": 0.193, "highest_NQR_line_MHz": 0.148}, "H7": {"Vzz_1e21_V_per_m2": 2.95, "asymmetry": 0.07, "isotope": "2H", "quadrupole_coupling_size_MHz": 0.204, "highest_NQR_line_MHz": 0.156}, "H8": {"Vzz_1e21_V_per_m2": 2.72, "asymmetry": 0.07, "isotope": "2H", "quadrupole_coupling_size_MHz": 0.188, "highest_NQR_line_MHz": 0.144}, "H9": {"Vzz_1e21_V_per_m2": 2.95, "asymmetry": 0.07, "isotope": "2H", "quadrupole_coupling_size_MHz": 0.204, "highest_NQR_line_MHz": 0.157}, "H10": {"Vzz_1e21_V_per_m2": 2.72, "asymmetry": 0.08, "isotope": "2H", "quadrupole_coupling_size_MHz": 0.188, "highest_NQR_line_MHz": 0.145}, "H11": {"Vzz_1e21_V_per_m2": 2.55, "asymmetry": 0.07, "isotope": "2H", "quadrupole_coupling_size_MHz": 0.176, "highest_NQR_line_MHz": 0.135}, "H12": {"Vzz_1e21_V_per_m2": 2.65, "asymmetry": 0.07, "isotope": "2H", "quadrupole_coupling_size_MHz": 0.183, "highest_NQR_line_MHz": 0.141}, "H13": {"Vzz_1e21_V_per_m2": 2.81, "asymmetry": 0.05, "isotope": "2H", "quadrupole_coupling_size_MHz": 0.194, "highest_NQR_line_MHz": 0.148}, "H14": {"Vzz_1e21_V_per_m2": 3.7, "asymmetry": 0.11, "isotope": "2H", "quadrupole_coupling_size_MHz": 0.255, "highest_NQR_line_MHz": 0.199}, "H15": {"Vzz_1e21_V_per_m2": 2.75, "asymmetry": 0.06, "isotope": "2H", "quadrupole_coupling_size_MHz": 0.19, "highest_NQR_line_MHz": 0.145}, "H16": {"Vzz_1e21_V_per_m2": 2.81, "asymmetry": 0.07, "isotope": "2H", "quadrupole_coupling_size_MHz": 0.194, "highest_NQR_line_MHz": 0.149}, "H17": {"Vzz_1e21_V_per_m2": 2.9, "asymmetry": 0.08, "isotope": "2H", "quadrupole_coupling_size_MHz": 0.201, "highest_NQR_line_MHz": 0.155}, "H18": {"Vzz_1e21_V_per_m2": 2.88, "asymmetry": 0.06, "isotope": "2H", "quadrupole_coupling_size_MHz": 0.199, "highest_NQR_line_MHz": 0.152}}}, "structure": {"cell": {"a": 5.968, "b": 9.6, "c": 11.131, "alpha": 81.21, "beta": 78.6, "gamma": 76.17}, "sites": [["Ni", "1a", 0, 0, 0], ["C", "2i", 0.0262, 0.3323, 0.6525], ["C", "2i", 0.0402, 0.7808, 0.2656], ["C", "2i", 0.0863, 0.1448, 0.3533], ["C", "2i", 0.1104, 0.0821, 0.7421], ["C", "2i", 0.1636, 0.8323, 0.8039], ["C", "2i", 0.243, 0.3136, 0.5754], ["C", "2i", 0.25, 0.6522, 0.6594], ["C", "2i", 0.2692, 0.4269, 0.0861], ["C", "2i", 0.2918, 0.284, 0.919], ["C", "2i", 0.3261, 0.064, 0.6611], ["C", "2i", 0.3917, 0.1776, 0.58], ["C", "2i", 0.3996, 0.7786, 0.9539], ["N", "2i", 0.0566, 0.9694, 0.8307], ["N", "2i", 0.119, 0.7883, 0.7019], ["N", "2i", 0.3036, 0.8974, 0.0073], ["N", "2i", 0.3075, 0.7359, 0.8669], ["N", "2i", 0.407, 0.3146, 0.0116], ["H", "2i", 0.0383, 0.1146, 0.4523], ["H", "2i", 0.093, 0.5627, 0.3501], ["H", "2i", 0.1098, 0.3947, 0.1381], ["H", "2i", 0.1795, 0.3841, 0.8865], ["H", "2i", 0.2014, 0.2212, 0.342], ["H", "2i", 0.1808, 0.0495, 0.3091], ["H", "2i", 0.2066, 0.7626, 0.2043], ["H", "2i", 0.1856, 0.5599, 0.7128], ["H", "2i", 0.2946, 0.4032, 0.5133], ["H", "2i", 0.2332, 0.6541, 0.5632], ["H", "2i", 0.1824, 0.2043, 0.9553], ["H", "2i", 0.2198, 0.5258, 0.0254], ["H", "2i", 0.3726, 0.4463, 0.1494], ["H", "2i", 0.3915, 0.919, 0.0688], ["H", "2i", 0.4165, 0.2443, 0.8393], ["H", "2i", 0.4335, 0.6372, 0.6671], ["H", "2i", 0.4455, 0.9595, 0.6652], ["H", "2i", 0.5616, 0.1592, 0.5209]], "relaxed_in": "r²SCAN+rVV10", "starting_structure": "a measured one from the Crystallography Open Database"}, "ground_state": {"method": "r²SCAN+rVV10", "program": "our DFT code", "energy_above_hull_meV_per_atom": 159, "magnetic_order": "none"}, "notes_on_the_results": {"notes": ["By Löwdin's projections, N1's p orbital along the axis of Vzz holds 1.59 electrons, and the two across it 1.27 each on average; N2's p orbital along the axis of Vzz holds 1.61 electrons, and the two across it 1.16 each on average; N5's p orbital along the axis of Vzz holds 1.62 electrons, and the two across it 1.16 each on average. These counts move charge from anions to cations, so they compare only between sites with like neighbours, and to about 0.03 electron. In our tests such counts followed large changes of a gradient, but not always those of about 10%.", "Where the asymmetry is near 1, Vzz's sign and axis say little.", "The remaining notes are on the crystal's structure and ground state.", "Its volume ends 6% smaller than in the measured structure from which it began. The calculation leaves out thermal and zero-point expansion."]}, "run_times": {"this_property": ["Our DFT code, r²SCAN+rVV10 single point with electric field gradients (71 atoms, 72 k-points): 25 s on 16 vCPUs (AMD EPYC).", "Our DFT code, r²SCAN+rVV10 single point (71 atoms, 72 k-points): 45 s on 16 vCPUs (AMD EPYC).", "Together these used 19 vCPU-minutes."]}}